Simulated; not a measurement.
{"formula": "NiI3", "space_group": "R-3", "property": "one free layer's structure and bands, and the energy to peel it off the crystal", "method": {"name": "r²SCAN+U+rVV10 (U = 2.4 eV on Ni)", "program": "dft", "known_error": "Layers with moments or a Hubbard U are all but untested against measurement, and in our tests of r²SCAN+rVV10 on others its exfoliation energies lay within the wide scatter of measurements for three crystals and 35% under the one measurement for a fourth, and of gapless layers only graphene has been compared, whose work function it put 0.3 eV too low."}, "notes": ["The layer's gap and levels depend on the Hubbard U, and on the program: in our tests on three such layers, two programs' gaps differed by 0.03 to 0.5 eV.", "The layer's values leave out spin–orbit coupling.", "The free layer keeps the order of spins that it has within the crystal, though the crystal as a whole is antiferromagnetic, and no other was tried.", "The shortest contact between the crystal's layers is I–I.", "The layer was relaxed with about 14 Å of vacuum between its images, keeping its symmetry, and wasn't tested for distortions or unstable vibrations. Its cell is converged to about 0.3% by its stress, with any steps made between relaxations in fixed cells.", "The space group and the ground state are the bulk crystal's, as are the sizes of the errors in the later notes, though their warnings about the method hold for the layer too.", "The remaining notes are on the crystal's structure and ground state.", "r²SCAN+U+rVV10 can choose the wrong magnetic order, or give one to a crystal that really has none."], "caution": "The crystal's structure or ground state is in some doubt; see the notes after the results.", "values": {"exfoliation_energy_meV_per_Å2": 14.9, "exfoliation_energy_meV_per_atom": 70, "layer_band_gap_eV": 0.0, "layer_states_at_fermi_level_per_eV_per_atom": 0.72, "layer_work_function_eV": 6.15, "layer_magnetic_order": "ferromagnetic", "layer_net_moment_μB_per_formula_unit": 1.28, "layer_thickness_between_outermost_nuclei_Å": 3.25, "layer_strain_when_freed_percent": 0.0, "layer_spacing_in_the_crystal_Å": 6.87, "shortest_contact_between_layers_Å": 4.23}, "structure": {"free_layer": {"layer_group_in_its_standard_setting": "p-31m", "cell": {"a": 6.566, "b": 6.566, "gamma": 120.0}, "columns": ["element", "x", "y", "height_Å", "moment_within_its_sphere_μB"], "atoms": [["Ni", 0.6667, 0.3333, -0.002, 1.4], ["Ni", 0.3333, 0.6667, 0.002, 1.4], ["I", 0.0001, 0.6576, -1.623, -0.03], ["I", 0.3424, 0.3424, -1.623, -0.03], ["I", 0.6576, 0.9999, -1.623, -0.03], ["I", 0.3424, 0.0001, 1.623, -0.03], ["I", 0.6576, 0.6576, 1.623, -0.03], ["I", 0.9999, 0.3424, 1.623, -0.03]], "relaxed_in": "r²SCAN+U+rVV10 (U = 2.4 eV on Ni)"}, "bulk_crystal": {"cell": {"a": 6.566, "c": 20.596}, "sites": [["Ni", "6c", 0, 0, 0.1664], ["I", "18f", 0.0012, 0.3419, 0.4215]], "relaxed_in": "r²SCAN+U+rVV10 (U = 2.4 eV on Ni)", "starting_structure": "a calculated one, made by putting other elements into a structure from the Materials Project or the Crystallography Open Database and relaxing it with the learned potential PET-OMat"}}, "ground_state": {"method": "r²SCAN+U+rVV10", "program": "dft", "energy_above_hull_meV_per_atom": 126, "magnetic_order": "antiferromagnetic", "kind_of_order_is_decided_in_this_method": false}, "notes_on_the_results": {"notes": ["Its electrons with a Hubbard U keep the orbitals that they fill in the crystal.", "The remaining notes are on the crystal's structure and ground state.", "The magnetic order is undecided, since the lowest states are too close to rank with confidence.", "The crystal comes out as a metal with its U, which suits insulators: a U favours moments, and an order of charges or orbitals that would open a gap can be missed."]}, "run_times": {"this_property": ["r²SCAN+U+rVV10 single point, 7 runs (spin-polarised): from 20 s (8 atoms, 81 k-points, cell with vacuum) to 9.8 min (16 atoms, 405 k-points) on 16 vCPUs, summing to 37 min.", "r²SCAN+U+rVV10 relaxation in a fixed cell, 2 runs (8 atoms, 81 k-points, spin-polarised, cell with vacuum): 25 s (3 steps) and 2.0 min (4 steps) on 16 vCPUs.", "r²SCAN+U+rVV10 single point with band energies, 2 runs (8 atoms, 81 k-points, spin-polarised, cell with vacuum): 37 s (bands at 70 k-points) and 2.5 min (bands at 49 k-points) on 16 vCPUs.", "Together these used 11 vCPU-hours."]}}